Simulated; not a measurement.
{"compound": "Gd(C13H28N3)3", "formula": "C39H84GdN9", "g_per_mol": 836.4, "ligands_with_charges_guessed_from_their_bond_lengths": {"C13H28N3": "CC(C)N=C([N-]C(C)C)N(C(C)C)C(C)C, bound by 2 N in the start"}, "crystal": "This packing is hypothetical. The start is the measured structure of Ce(C13H28N3)3 (at 100 K, Qiao et al., 2018, doi:10.1021/jacs.7b13339; COD 4131937), with its Ce replaced by Gd. A real crystal of the compound, if there is one, may pack or join in another way, which would probably make it less volatile. As it's used here, it's in P2_1/c and is made of molecules, with 4 C39H84GdN9 in a primitive cell.", "method": "Plane-wave PAW DFT in VASP 6.6.1, at 520 eV, without spin–orbit coupling. rev-vdW-DF2 relaxed the crystal, with its cell and in its starting symmetry unless a mode at Γ proved clearly unstable, and the free molecule. r²SCAN-D4, r²SCAN+rVV10 and, in all but the dearest crystals, PBE0-D4 are single points on those structures. The compound is taken to stay this crystal and to evaporate whole: melting, other crystal forms, the loss of a ligand and decomposition weren't calculated, so a value doesn't show that it can be sublimed. Each molecule is in a cube that keeps it over 9 Å from its images, with a dipole correction. The crystal's k-mesh is 2×1×1 for its energies, in a primitive cell of 13.1×18.6×19.6 Å, and repeats over at least 10.5 Å for its relaxation. PBE0's exact exchange is cut off at 7 Å in both phases. No larger or smaller molecule was tried in the vapour. Its vibrations weren't calculated, so it has no vapour pressure, and the crystal's stability is untested.", "known_errors": ["In a check against measurements, rev-vdW-DF2 met our marks for enthalpies and temperatures, but missed our mark for changes between like compounds. They're mostly halides, carbonyls, cyclopentadienyls and β-diketonates, with no amide or alkoxide. Some vibrations, single points and gases' shapes were redone after its first scores.", "On 69 measured crystals the enthalpy's mean error was 13% in rev-vdW-DF2, 13% in r²SCAN-D4, 19% in r²SCAN+rVV10 and 11% in PBE0-D4, with biases of +8%, +3%, +17% and +3%. Part of that is the measurements', as two of one compound differ by 13% on average, in the 39 that have several. In rev-vdW-DF2 the change between 92 like pairs was off by 14 kJ/mol (81% of its mean size), with the right sign in 40 of the 53 changes of 10 kJ/mol or more.", "On 29, the kelvins at which a measured pressure is reached were off by 8%, 12%, 8% and 12%, in that order of methods, and the pressures by a mean 1.0, 1.6, 1.0 and 1.7 powers of ten. For the 16 metal-organics, hypothetical packings included, log10 of the calculated pressure over the measured one averaged +1.2, +1.9, +0.1 and +2.4, and 9 M(acac)3's entropies of sublimation were 12 to 20% too high, which r²SCAN+rVV10's high enthalpies offset.", "Hypothetical packings were off by 24% in 25 enthalpies and 15% in 6 temperatures, in rev-vdW-DF2. The worst temperature, ZrBr4's, was off by -44%.", "A second DFT program, our DFT code, repeated 44 early crystals' static energies on the same structures. It differed by a mean 1.5% in r²SCAN+rVV10, but was always lower in rev-vdW-DF2: by 4 to 7% for compounds with carbon, and by up to 18% for halides.", "In small crystals, 680 eV (six tested) or finer grids (five) moved the static energies by 0.6% at most. Another 3 Å on the least vacuum and the mesh's least repeat (eleven) moved them by up to 0.3%, or 2% in SbI3. A larger cell for the vibrations moved six crystals' entropies by up to 1.6%, and their lowest optical modes by up to 7%, but in 39 whose first cell had forces of over 0.04 eV/Å it moved the entropy by up to 6%, and in 17 of those a low mode by 10 to 58%. ", "For a random 30 early molecules of over 35 atoms, a longer search of the gas's shapes, from another seed, gained at most 0.6 kJ/mol (0.3% of the static energy). "], "spin": {"net_unpaired_electrons": "0", "about": "No other spin of the crystal's own molecule was calculated. The 4f shell of Gd is held in the core, and isn't counted."}, "sublimation": [{"change": "Gd(C13H28N3)3, crystal → Gd(C13H28N3)3, gas", "static_energy_kJ_per_mol": {"rev-vdW-DF2": 176.0, "r²SCAN-D4": 147.0, "r²SCAN+rVV10": 182.9, "PBE0-D4": 134.1, "range": "48.8 kJ/mol, 31% of their mean size"}, "enthalpy_at_298_K_kJ_per_mol_guessed_as_2RT_less": {"rev-vdW-DF2": 171.1, "r²SCAN-D4": 142.0, "r²SCAN+rVV10": 178.0, "PBE0-D4": 129.1, "range": "48.9 kJ/mol, 32% of their mean size"}}], "parts_of_the_first_static_energy_kJ_per_mol": {"parting_the_rigid_molecules_in_rev-vdW-DF2": 190.9, "their_relaxing_in_the_gas_in_rev-vdW-DF2": -14.9, "the_D4_term_of_r²SCAN-D4": 122.4, "the_D4_term_of_PBE0-D4": 184.7}, "in_rev-vdW-DF2": {"mean_bonds_Å": {"relaxed_crystal": {"Gd–N": 2.413}, "gas": {"Gd–N": 2.407}}, "crystal": {"density_g_per_cm3": 1.235, "short_contacts_between_molecules_Å": {"H···H": 2.09, "C···H": 2.78, "C···C": 3.45}, "space_group": "P2_1/c", "hall_symbol": "-P 2ybc", "cell_Å_and_degrees": [13.139, 19.622, 18.63, 90.0, 110.502, 90.0], "fractional_sites": "Gd 0.6572 0.8809 0.2955; N 0.8917 0.7449 0.4441; N 0.7864 0.0203 0.1748; N 0.3384 0.8842 0.3028; N 0.7711 0.7787 0.3176; N 0.7570 0.8350 0.4199; N 0.6790 0.9218 0.1802; N 0.7656 0.9786 0.2910; N 0.5117 0.9370 0.3203; N 0.4714 0.8386 0.2521; C 0.7557 0.6522 0.4249; C 0.9525 0.6238 0.4550; C 0.0804 0.7795 0.4550; C 0.0355 0.7634 0.5744; C 0.8140 0.0273 0.0471; C 0.9653 0.9868 0.1664; C 0.6805 0.1265 0.1230; C 0.8796 0.1368 0.2027; C 0.2464 0.9057 0.1625; C 0.1531 0.8357 0.2350; C 0.3430 0.8197 0.4196; C 0.2539 0.9355 0.3935; C 0.8847 0.7897 0.2380; C 0.7590 0.6903 0.2216; C 0.8125 0.9026 0.5389; C 0.6443 0.8304 0.4998; C 0.4953 0.9463 0.0904; C 0.6093 0.8538 0.0629; C 0.8405 0.0572 0.3992; C 0.9478 0.9557 0.3836; C 0.4809 0.0543 0.2726; C 0.5474 0.0306 0.4137; C 0.5007 0.7223 0.3016; C 0.4095 0.7438 0.1606; C 0.8724 0.6756 0.4666; C 0.9901 0.7830 0.4898; C 0.8416 0.9919 0.1249; C 0.7761 0.0940 0.1873; C 0.2337 0.8935 0.2400; C 0.3425 0.8901 0.3831; C 0.8328 0.7407 0.2793; C 0.7603 0.8365 0.4989; C 0.6110 0.9240 0.0992; C 0.8653 0.0106 0.3416; C 0.4763 0.0044 0.3347; C 0.4250 0.7701 0.2413; C 0.8056 0.7853 0.3939; C 0.7439 0.9740 0.2149; C 0.4391 0.8868 0.2907; H 0.6964 0.6886 0.4319; H 0.7428 0.6028 0.4486; H 0.7389 0.6455 0.3632; H 0.9414 0.6194 0.3938; H 0.9394 0.5730 0.4756; H 0.0374 0.6382 0.4864; H 0.1161 0.7280 0.4601; H 0.1464 0.8153 0.4849; H 0.0486 0.7933 0.3938; H 0.9746 0.7684 0.6025; H 0.1042 0.7971 0.6046; H 0.0666 0.7109 0.5825; H 0.7265 0.0255 0.0138; H 0.8570 0.0017 0.0135; H 0.8399 0.0809 0.0530; H 0.0046 0.0371 0.1784; H 0.0022 0.9582 0.1307; H 0.9836 0.9594 0.2212; H 0.6962 0.1310 0.0689; H 0.6653 0.1781 0.1401; H 0.6060 0.0962 0.1121; H 0.9489 0.1167 0.2507; H 0.8637 0.1891 0.2177; H 0.9040 0.1405 0.1521; H 0.3029 0.9479 0.1653; H 0.1666 0.9193 0.1202; H 0.2764 0.8602 0.1416; H 0.1818 0.7873 0.2187; H 0.0732 0.8476 0.1918; H 0.1410 0.8278 0.2899; H 0.2658 0.7925 0.3925; H 0.3562 0.8251 0.4812; H 0.4090 0.7880 0.4143; H 0.2551 0.9873 0.3713; H 0.2679 0.9397 0.4551; H 0.1717 0.9143 0.3659; H 0.8216 0.8204 0.1954; H 0.9312 0.7614 0.2085; H 0.9406 0.8252 0.2788; H 0.7233 0.6523 0.2493; H 0.8052 0.6628 0.1913; H 0.6919 0.7178 0.1785; H 0.8967 0.9083 0.5405; H 0.8136 0.9044 0.5983; H 0.7653 0.9467 0.5079; H 0.5929 0.8706 0.4633; H 0.6426 0.8359 0.5583; H 0.6086 0.7807 0.4772; H 0.4957 0.9977 0.1145; H 0.4597 0.9106 0.1209; H 0.4433 0.9473 0.0294; H 0.6919 0.8373 0.0682; H 0.5586 0.8543 0.0015; H 0.5754 0.8155 0.0917; H 0.7808 0.0968 0.3698; H 0.9147 0.0823 0.4373; H 0.8062 0.0272 0.4353; H 0.9117 0.9220 0.4157; H 0.0229 0.9783 0.4240; H 0.9696 0.9240 0.3422; H 0.4580 0.1060 0.2841; H 0.4254 0.0385 0.2155; H 0.5642 0.0559 0.2711; H 0.5487 0.9948 0.4595; H 0.5181 0.0804 0.4261; H 0.6315 0.0372 0.4153; H 0.4692 0.6698 0.2954; H 0.5817 0.7215 0.2962; H 0.5110 0.7402 0.3597; H 0.3571 0.7777 0.1156; H 0.3729 0.6925 0.1518; H 0.4888 0.7403 0.1526; H 0.8844 0.6762 0.5288; H 0.9647 0.8368 0.4864; H 0.8120 0.9389 0.1137; H 0.7545 0.0963 0.2394; H 0.1969 0.9409 0.2526; H 0.4212 0.9140 0.4152; H 0.8986 0.7119 0.3225; H 0.8083 0.7927 0.5310; H 0.6429 0.9616 0.0682; H 0.9031 0.0413 0.3080; H 0.3908 0.0022 0.3322; H 0.3452 0.7708 0.2489"}, "gas": {"Gd(C13H28N3)3": {"search": "The learned potential OrbMol-v2 relaxed 64 shaken starts, with any groups turned, and no other isomer tried. DFT relaxed the shape that it has in the crystal's start, and the potential's lowest. The second ended lower, by 6.3 kJ/mol.", "ligand_atoms_at_bonding_distance": "Gd has 6 N", "dipole_D": 0.51, "structure_Å": "Gd -0.069 -0.032 -0.005; N -0.316 -3.962 -1.652; N 3.268 2.324 -1.192; N -2.785 1.567 2.848; N -0.574 -1.551 -1.832; N -0.075 -2.420 0.199; N 0.903 1.827 -1.183; N 2.284 0.454 -0.016; N -0.641 0.635 2.232; N -2.193 0.917 0.597; C -2.800 -3.876 -1.729; C -1.553 -5.047 -3.576; C 1.859 -4.576 -2.717; C 0.766 -6.185 -1.109; C 3.797 4.028 -3.004; C 4.405 1.587 -3.295; C 3.822 4.247 0.309; C 5.666 2.673 -0.418; C -3.048 1.563 5.376; C -4.283 -0.114 3.937; C -2.677 4.041 3.200; C -4.924 2.944 2.809; C 0.838 -0.801 -3.697; C -1.663 -0.838 -3.913; C 1.003 -3.613 2.066; C -1.450 -3.067 2.119; C -0.324 3.826 -0.453; C -0.301 3.134 -2.877; C 3.900 -0.536 1.551; C 3.419 -1.622 -0.666; C 1.131 2.160 2.982; C 0.670 0.010 4.213; C -3.854 -0.658 -0.265; C -3.842 1.738 -1.031; C -1.539 -4.657 -2.089; C 0.946 -4.712 -1.486; C 3.436 2.585 -2.633; C 4.167 2.812 -0.131; C -3.030 0.772 4.064; C -3.417 2.863 2.540; C -0.449 -1.532 -3.285; C -0.263 -3.445 1.218; C 0.502 3.176 -1.573; C 3.538 -0.288 0.084; C 0.050 1.156 3.408; C -3.576 0.793 0.144; C -0.340 -2.651 -1.101; C 2.160 1.541 -0.800; C -1.879 1.043 1.899; H -2.826 -3.627 -0.657; H -3.684 -4.489 -1.961; H -2.874 -2.938 -2.296; H -1.594 -4.158 -4.224; H -2.440 -5.666 -3.789; H -0.664 -5.631 -3.852; H 1.432 -5.081 -3.597; H 2.847 -5.022 -2.513; H 2.008 -3.517 -2.970; H 0.313 -6.771 -1.925; H 0.147 -6.310 -0.207; H 1.754 -6.623 -0.902; H 3.081 4.750 -2.588; H 3.784 4.130 -4.101; H 4.805 4.306 -2.664; H 5.447 1.757 -2.988; H 4.356 1.685 -4.392; H 4.129 0.555 -3.032; H 4.085 4.990 -0.459; H 4.375 4.502 1.228; H 2.746 4.334 0.523; H 5.941 1.640 -0.676; H 6.233 2.959 0.481; H 5.997 3.332 -1.234; H -2.132 2.155 5.511; H -3.124 0.859 6.220; H -3.911 2.242 5.442; H -4.323 -0.832 4.772; H -4.255 -0.685 2.996; H -5.211 0.477 3.956; H -2.821 4.063 4.290; H -3.048 4.995 2.791; H -1.597 3.979 2.994; H -5.476 2.144 2.296; H -5.303 3.909 2.438; H -5.159 2.893 3.882; H 0.845 0.220 -3.280; H 0.922 -0.736 -4.795; H 1.726 -1.327 -3.315; H -2.603 -1.351 -3.659; H -1.573 -0.807 -5.011; H -1.735 0.200 -3.547; H 1.872 -3.892 1.450; H 0.863 -4.390 2.835; H 1.241 -2.666 2.578; H -1.277 -2.075 2.571; H -1.587 -3.804 2.928; H -2.382 -3.016 1.536; H 0.283 3.934 0.459; H -1.196 3.197 -0.209; H -0.679 4.827 -0.752; H -0.608 4.146 -3.186; H -1.211 2.527 -2.742; H 0.284 2.685 -3.695; H 3.991 0.408 2.111; H 4.854 -1.082 1.635; H 3.117 -1.141 2.037; H 2.564 -2.199 -0.276; H 4.335 -2.227 -0.552; H 3.253 -1.449 -1.740; H 1.701 2.524 3.854; H 0.675 3.029 2.482; H 1.831 1.688 2.273; H -0.093 -0.720 4.525; H 1.177 0.389 5.114; H 1.416 -0.522 3.600; H -4.879 -0.778 -0.654; H -3.143 -0.972 -1.047; H -3.729 -1.334 0.596; H -3.643 2.787 -0.760; H -4.887 1.659 -1.372; H -3.187 1.480 -1.880; H -1.589 -5.602 -1.513; H 1.472 -4.224 -0.649; H 2.444 2.378 -3.065; H 3.942 2.167 0.734; H -2.173 0.080 4.115; H -3.274 2.984 1.455; H -0.390 -2.567 -3.666; H -0.498 -4.413 0.735; H 1.395 3.807 -1.729; H 4.354 0.284 -0.391; H -0.662 1.698 4.056; H -4.268 1.046 0.967"}}}, "run_times": ["r²SCAN single point on a molecule, to choose its spin, in VASP (133 atoms): 174 s on 32 vCPUs (AMD EPYC).", "rev-vdW-DF2 relaxation of a crystal and its cell in VASP, 2 runs (532 atoms): 4,603 to 11,055 s each on 32 vCPUs (Intel Xeon).", "single points on a crystal, up to r²SCAN+rVV10, in VASP (532 atoms): 3,111 s on 32 vCPUs (AMD EPYC).", "single points on a crystal, up to PBE0, in VASP (532 atoms): 25,971 s on 32 vCPUs (Intel Xeon).", "rev-vdW-DF2 single point on a molecule in its crystal's shape, in VASP (133 atoms): 269 s on 32 vCPUs (AMD EPYC).", "a search of a molecule's shapes, with the learned potential OrbMol-v2 (133 atoms): 1,791 s on 8 vCPUs (AMD EPYC).", "rev-vdW-DF2 relaxation of a molecule in VASP, 2 runs (133 atoms): 2,522 to 3,271 s each on 32 vCPUs (AMD EPYC).", "single points on a molecule, up to r²SCAN+rVV10, in VASP (133 atoms): 1,064 s on 32 vCPUs (AMD EPYC).", "single points on a molecule, up to PBE0, in VASP (133 atoms): 4,401 s on 32 vCPUs (AMD EPYC)."]}